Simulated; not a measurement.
{"material": "amorphous SiO₂/largely crystalline HfO₂ with an oxide layer of 50% Lu and 50% Y", "family": "dipole layers between amorphous silica and largely crystalline hafnia", "design": {"dopant": "Lu", "codopant": "Y", "share": 50}, "added_cations_1e14_per_cm2": {"Lu": 3.63, "Y": 3.63}, "method": "Learned potentials made this structure. NEP89 quenched the two films, and PET-MAD relaxed them, and then, with every mass set to 25 u, melted the middle of the stack at 5000 K, held it at 3200 K for 4.5 ps, cooled it to 1400 K in 9 ps and then to 100 K, and relaxed it. r²SCAN at 500 eV (PAW, Γ point, dipole correction) then relaxed it for up to 12 steps, towards 0.12 eV/Å. Atoms tagged 0 stayed where the potentials put them, and those tagged 2 moved as one body. The undoped stacks' and crystalline oxides' values were calculated beforehand in the DFT code, with the same PAW files. A threshold shift is the vacuum step of a blank, which is the same stack with a layer of HfO₂, less this stack's.", "check_against_measurements": "This method missed its check: for six elements, differences between mean shifts were 0.32 V off, where 0.25 was allowed and predicting no change gives 0.44. That supports a large change's direction, and not its size. The other quantities are unchecked. No measured shift was compared for Lu. Measured with Y alone, in other stacks: −0.14 V for 0.1 nm of its oxide, and −0.22 V for 0.7 nm (Zheng et al., IEEE Transactions on Electron Devices, 2022).", "limits": "There is no silicon channel, gate metal or fixed charge, and the layer was put at the interface by hand. The potentials have no explicit long-range electrostatics. PET-MAD's energies favour large dipoles more than r²SCAN's do, so it probably exaggerates differences between layers. The slab's free faces can set its gap. The melt's height is fixed by an assumed volume for each oxide, which the added thickness mostly repeats.", "note": "This is one small glass. Its step scatters from glass to glass by 0.6 to 1.2 V, depending on the layer, so only the mean of many is a prediction. A state's shares are as the DFT code divides it among the atoms, and another division would give other shares.", "zero_of_the_shifts": "The blank only adds HfO₂ to HfO₂, which should shift nothing, yet its vacuum step lies 0.26 ± 0.05 V from that of the stack with no layer, for an unknown cause. So the zero of these shifts is unsure by about that much, and those from the blank were mostly more negative than the measured ones.", "threshold_shift_of_all_cells_V": {"mean": -0.373, "standard_error": 0.077, "cells": 128, "mean_from_the_stack_with_no_layer": -0.108}, "r2SCAN": {"vacuum_step_hafnia_less_silica_eV": -1.085, "slab_gap_eV": 4.508, "highest_filled_state_shares": {"Si": 0.0, "O": 0.95, "Hf": 0.05, "Y": 0.0, "Lu": 0.0}, "lowest_empty_state_shares": {"Si": 0.0, "O": 0.49, "Hf": 0.44, "Y": 0.01, "Lu": 0.06}, "threshold_shift_V": -0.182, "largest_force_left_eV_per_angstrom": 0.099, "dopants": {"Lu": {"effective_coordination_number": 4.92, "oxygen_bond_angstrom": 2.174, "share_of_its_oxygens_on_Si": 0.3, "share_of_its_oxygens_on_Hf": 0.7}, "Y": {"effective_coordination_number": 5.0, "oxygen_bond_angstrom": 2.257, "share_of_its_oxygens_on_Si": 0.47, "share_of_its_oxygens_on_Hf": 0.53}}, "Si_O_Si_bridges": 43, "oxygens_on_one_Si": 10, "O_O_bonds": 0}, "structure_from_the_learned_potentials": {"cell_angstrom": [10.5, 10.5, 29.0], "elements": "Si O Si O O O O O O Si O O Si O O O Si O O O Si O O O Si O O O O O Si O Si Si Si Si Si Si O O O O O Si Si O O O Si O O Si O Si Si O O Si O Si O O O O Si O O O O O Si O O O O Hf O O O O Hf O O Hf O Hf Hf O O O O O Hf O Hf O Hf O Hf Hf Hf O Hf O Hf O Hf O Hf O O Hf O O Hf O Hf O O O O O O Hf Hf Hf Hf O O O O Hf O O O O O O O O O Hf O O Y O Y O O O O Lu Lu O Lu Y Y Lu O O O O O O", "tags": "11010110011110111000000011111010111100011100100100101001100110111001000112222112122212121111211211121212221122211211221112111221122222221111221211111111111111111111", "positions_angstrom": [[6.928, 9.85, 14.746], [8.829, 2.132, 12.738], [9.562, 9.841, 6.453], [9.805, 9.649, 12.069], [8.583, 8.67, 5.845], [9.808, 3.741, 10.776], [1.19, 2.723, 12.31], [3.155, 3.699, 8.008], [9.185, 4.072, 5.748], [1.9, 6.687, 11.268], [3.43, 0.989, 12.693], [7.126, 6.953, 12.806], [7.516, 7.972, 9.69], [2.905, 9.26, 7.741], [3.156, 9.958, 10.466], [5.732, 3.655, 9.633], [2.352, 9.049, 9.354], [1.441, 1.63, 7.444], [7.373, 2.01, 5.928], [2.531, 6.176, 7.458], [7.741, 3.559, 6.379], [5.068, 5.57, 7.738], [2.299, 7.861, 5.517], [6.284, 1.317, 8.199], [4.673, 1.96, 12.306], [1.461, 2.853, 9.737], [9.053, 8.284, 9.973], [1.448, 5.157, 11.046], [6.199, 8.462, 15.254], [8.574, 0.166, 7.47], [6.034, 9.868, 11.773], [7.752, 3.458, 8.035], [3.243, 9.991, 12.101], [6.843, 2.619, 9.076], [4.721, 4.346, 10.678], [8.526, 3.087, 11.506], [7.122, 0.737, 6.943], [2.515, 6.272, 5.84], [0.587, 4.054, 7.464], [5.436, 2.634, 13.503], [6.986, 9.747, 13.067], [3.737, 5.344, 9.885], [2.121, 0.061, 5.54], [1.067, 1.28, 5.875], [6.991, 5.806, 11.683], [4.037, 5.784, 5.364], [10.129, 0.573, 5.54], [0.809, 9.495, 9.725], [3.575, 5.255, 8.292], [0.416, 9.106, 6.965], [7.717, 4.426, 11.97], [7.108, 8.424, 6.544], [8.572, 9.781, 14.82], [5.492, 5.781, 6.177], [1.964, 9.177, 6.415], [6.593, 9.064, 10.494], [5.62, 0.893, 11.448], [1.657, 3.068, 8.18], [7.347, 8.009, 8.103], [0.897, 3.637, 11.046], [7.215, 6.466, 10.217], [6.373, 9.893, 6.384], [2.042, 9.503, 13.058], [2.417, 7.51, 9.899], [10.326, 8.785, 10.807], [0.985, 2.749, 5.166], [1.237, 5.369, 5.292], [7.74, 2.23, 10.35], [6.233, 7.219, 5.911], [6.572, 4.59, 5.851], [0.334, 4.105, 5.863], [4.648, 9.128, 12.365], [0.688, 1.415, 20.207], [2.378, 8.175, 22.014], [0.616, 3.242, 23.829], [4.127, 7.062, 22.3], [5.873, 5.655, 21.815], [3.459, 7.578, 15.368], [2.425, 4.505, 18.122], [7.632, 0.435, 23.766], [5.734, 5.741, 19.546], [4.123, 3.246, 23.827], [0.622, 0.433, 23.772], [4.121, 1.811, 22.302], [3.605, 10.344, 15.619], [0.627, 7.059, 22.307], [9.292, 5.273, 19.707], [7.619, 3.245, 23.825], [7.274, 4.416, 19.471], [2.946, 6.819, 12.464], [9.559, 3.463, 19.051], [6.295, 7.102, 17.939], [9.37, 4.394, 23.402], [0.248, 8.2, 14.871], [2.439, 1.302, 16.18], [2.366, 0.398, 21.817], [9.444, 0.748, 19.701], [3.682, 2.949, 16.208], [2.585, 5.879, 19.599], [2.369, 4.394, 23.402], [8.113, 8.174, 18.631], [5.871, 2.926, 22.007], [2.109, 8.968, 15.054], [4.12, 5.686, 23.768], [0.617, 1.808, 22.3], [4.134, 8.494, 23.829], [3.268, 5.56, 16.462], [9.002, 6.092, 17.88], [5.872, 4.396, 23.396], [7.627, 8.494, 23.827], [5.878, 8.178, 22.005], [10.155, 6.718, 16.237], [4.194, 7.002, 20.235], [9.37, 5.654, 21.821], [3.944, 3.138, 18.504], [1.46, 9.806, 16.876], [9.38, 9.647, 23.398], [9.381, 8.176, 22.014], [7.588, 1.559, 20.11], [9.572, 9.355, 19.412], [7.718, 6.863, 20.175], [0.632, 8.491, 23.834], [4.221, 9.844, 18.91], [5.749, 0.51, 19.591], [7.783, 2.869, 18.229], [7.623, 1.81, 22.296], [5.88, 9.644, 23.397], [1.355, 5.747, 15.952], [3.246, 6.962, 17.885], [5.875, 0.402, 21.815], [7.618, 5.687, 23.774], [7.627, 7.061, 22.301], [4.124, 0.435, 23.77], [2.368, 2.922, 22.017], [9.376, 0.401, 21.81], [2.364, 5.65, 21.819], [8.729, 6.35, 14.99], [0.614, 6.318, 19.988], [4.117, 4.454, 20.033], [5.106, 4.768, 17.732], [0.621, 5.683, 23.779], [2.379, 9.644, 23.402], [6.814, 9.666, 18.555], [9.37, 2.929, 22.009], [0.115, 1.068, 13.007], [3.997, 3.12, 11.394], [4.785, 6.989, 13.542], [7.401, 3.638, 16.43], [6.381, 0.626, 15.498], [0.75, 1.04, 15.104], [2.456, 1.682, 18.102], [8.963, 8.093, 13.528], [5.713, 2.592, 15.513], [5.782, 2.02, 18.17], [9.89, 10.306, 16.428], [6.89, 5.765, 16.243], [4.767, 8.648, 17.169], [2.437, 0.26, 19.631], [4.066, 1.667, 20.158], [5.391, 5.38, 11.773], [8.983, 1.206, 17.754], [5.002, 5.482, 15.155], [0.455, 7.47, 11.574], [9.193, 8.394, 16.991]]}, "structure_after_r2SCAN": {"cell_angstrom": [10.5, 10.5, 29.0], "elements": "Si O Si O O O O O O Si O O Si O O O Si O O O Si O O O Si O O O O O Si O Si Si Si Si Si Si O O O O O Si Si O O O Si O O Si O Si Si O O Si O Si O O O O Si O O O O O Si O O O O Hf O O O O Hf O O Hf O Hf Hf O O O O O Hf O Hf O Hf O Hf Hf Hf O Hf O Hf O Hf O Hf O O Hf O O Hf O Hf O O O O O O Hf Hf Hf Hf O O O O Hf O O O O O O O O O Hf O O Y O Y O O O O Lu Lu O Lu Y Y Lu O O O O O O", "tags": "11010110011110111000000011111010111100011100100100101001100110111001000112222112122212121111211211121212221122211211221112111221122222221111221211111111111111111111", "positions_angstrom": [[7.141, 9.472, 14.65], [8.975, 2.06, 12.651], [9.562, 9.841, 6.453], [9.859, 9.646, 12.026], [8.583, 8.67, 5.845], [9.844, 3.835, 10.803], [1.268, 2.838, 12.332], [3.155, 3.699, 8.008], [9.185, 4.072, 5.748], [1.99, 6.734, 11.299], [3.482, 1.022, 12.534], [7.406, 6.851, 12.766], [7.621, 7.95, 9.67], [2.905, 9.26, 7.741], [3.289, 10.016, 10.335], [5.764, 3.622, 9.647], [2.426, 9.069, 9.337], [1.441, 1.63, 7.444], [7.373, 2.01, 5.928], [2.531, 6.176, 7.458], [7.741, 3.559, 6.379], [5.068, 5.57, 7.738], [2.299, 7.861, 5.517], [6.284, 1.317, 8.199], [4.818, 1.916, 12.32], [1.464, 2.892, 9.746], [9.16, 8.314, 9.864], [1.507, 5.222, 11.045], [6.343, 8.116, 15.09], [8.574, 0.166, 7.47], [6.104, 9.859, 11.732], [7.752, 3.458, 8.035], [3.334, 10.02, 11.967], [6.873, 2.594, 9.076], [4.81, 4.383, 10.69], [8.603, 3.035, 11.465], [7.122, 0.737, 6.943], [2.515, 6.272, 5.84], [0.587, 4.054, 7.464], [5.637, 2.309, 13.606], [6.992, 9.782, 13.049], [3.765, 5.309, 9.888], [2.121, 0.061, 5.54], [1.067, 1.28, 5.875], [7.139, 5.763, 11.621], [4.037, 5.784, 5.364], [10.129, 0.573, 5.54], [0.899, 9.532, 9.716], [3.575, 5.255, 8.292], [0.416, 9.106, 6.965], [7.669, 4.292, 11.931], [7.108, 8.424, 6.544], [8.76, 9.256, 14.652], [5.492, 5.781, 6.177], [1.964, 9.177, 6.415], [6.684, 8.998, 10.498], [5.702, 0.883, 11.351], [1.657, 3.068, 8.18], [7.347, 8.009, 8.103], [0.939, 3.711, 11.056], [7.434, 6.412, 10.168], [6.373, 9.893, 6.384], [2.074, 9.531, 12.837], [2.504, 7.549, 9.933], [10.381, 8.828, 10.758], [0.985, 2.749, 5.166], [1.237, 5.369, 5.292], [7.848, 2.19, 10.283], [6.233, 7.219, 5.911], [6.572, 4.59, 5.851], [0.334, 4.105, 5.863], [4.698, 9.122, 12.278], [1.004, 0.903, 20.054], [2.75, 7.689, 21.891], [0.987, 2.756, 23.706], [4.499, 6.576, 22.177], [6.244, 5.169, 21.692], [3.71, 7.595, 15.29], [2.738, 4.034, 18.11], [8.003, -0.051, 23.642], [6.134, 5.272, 19.427], [4.495, 2.76, 23.704], [0.993, -0.053, 23.648], [4.492, 1.325, 22.179], [3.695, 10.474, 15.15], [0.999, 6.573, 22.184], [9.673, 4.854, 19.567], [7.991, 2.758, 23.702], [7.674, 3.941, 19.389], [3.005, 6.865, 12.521], [9.973, 3.12, 18.772], [6.703, 6.611, 17.777], [9.741, 3.908, 23.279], [0.616, 7.853, 14.714], [2.514, 1.173, 16.052], [2.737, -0.088, 21.694], [9.78, 0.143, 19.602], [3.881, 2.766, 16.121], [2.955, 5.446, 19.502], [2.741, 3.908, 23.279], [8.53, 7.686, 18.479], [6.243, 2.44, 21.884], [2.379, 8.88, 14.818], [4.491, 5.199, 23.645], [0.989, 1.322, 22.177], [4.505, 8.008, 23.706], [3.548, 4.958, 16.365], [9.406, 5.723, 17.743], [6.244, 3.909, 23.273], [7.998, 8.008, 23.704], [6.249, 7.692, 21.882], [10.53, 6.362, 16.075], [4.597, 6.556, 20.094], [9.742, 5.168, 21.698], [4.31, 2.703, 18.471], [1.701, 9.668, 16.604], [9.752, 9.161, 23.275], [9.752, 7.69, 21.89], [7.964, 1.101, 19.983], [9.97, 8.76, 19.388], [8.085, 6.394, 20.042], [1.004, 8.005, 23.711], [4.59, 9.418, 18.71], [6.125, 0.05, 19.449], [8.192, 2.423, 18.128], [7.994, 1.324, 22.173], [6.252, 9.158, 23.274], [1.697, 5.305, 15.798], [3.592, 6.443, 17.742], [6.246, -0.084, 21.692], [7.99, 5.201, 23.651], [7.999, 6.575, 22.178], [4.495, -0.051, 23.647], [2.74, 2.436, 21.894], [9.747, -0.085, 21.687], [2.735, 5.164, 21.696], [9.077, 5.991, 14.86], [0.988, 5.901, 19.901], [4.499, 4.01, 19.966], [5.487, 4.279, 17.645], [0.993, 5.197, 23.656], [2.75, 9.158, 23.279], [7.242, 9.184, 18.536], [9.741, 2.443, 21.885], [0.31, 1.055, 12.897], [4.201, 3.234, 11.599], [4.97, 6.926, 13.556], [7.696, 3.166, 16.326], [6.771, 0.157, 15.635], [0.774, 0.997, 15.012], [2.87, 1.273, 17.994], [9.409, 7.703, 13.36], [5.946, 2.045, 15.612], [6.118, 1.57, 18.049], [10.084, 9.997, 16.166], [7.214, 5.284, 16.05], [5.096, 8.042, 17.104], [2.804, -0.174, 19.486], [4.44, 1.193, 20.056], [5.504, 5.512, 11.676], [9.33, 0.726, 17.689], [5.209, 5.349, 15.121], [0.494, 7.484, 11.548], [9.664, 8.048, 16.889]]}, "run_times": ["melt and quench of 2 cells with the learned potential PET-MAD, 64 runs (164 atoms): 2,047 to 5,212 s each on 4 vCPUs (AMD EPYC, Intel Xeon).", "r²SCAN relaxation, 128 runs (164 atoms): 135 to 1,045 s each on 16 vCPUs (AMD EPYC, Intel Xeon).", "HSE06 single point, 4 runs (164 atoms): 810 to 1,024 s each on 16 vCPUs (Intel Xeon)."]}